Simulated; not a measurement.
{"formula": "MgMn2Si4O12", "space_group": "C2", "property": "electric field gradients and quadrupole couplings", "method": {"name": "r²SCAN+U (U = 1.7 eV on Mn)", "program": "dft", "known_error": "In our tests on 74 crystals, none a known magnet or with a U, 83 quadrupole couplings lay typically 10% from the measured ones, but small ones can be far off, and in four salts with nearly degenerate d orbitals Fe's Mössbauer splittings were mostly 1.6 to 3 times too large."}, "notes": ["The gradients are for atoms at rest. Vzz is the tensor's principal value of largest size. A coupling is the size of eQVzz/h, for the isotope's tabulated quadrupole moment Q (Stone, IAEA, INDC(NDS)-0833, 2021). A site's number counts its element's sites in the structure's order.", "The gradients are those of the magnetic state, whose order, uneven filling of the orbitals or slight distortion can give a site a gradient or an asymmetry that the structure's symmetry forbids. Where it makes a site's atoms differ, the largest is given. An NQR line leaves out the hyperfine field of that order, which would split it.", "The remaining notes are on the crystal's structure and ground state.", "In our tests on oxides, the gap in r²SCAN with a U missed measured ones by 0.5 eV on average, and was about as often too wide as too narrow.", "r²SCAN+U can choose the wrong magnetic order, or give one to a crystal that really has none."], "caution": "Some of these results are doubtful; see the notes after them.", "structure": {"cell": {"a": 9.511, "b": 8.487, "c": 5.39, "beta": 108.12}, "sites": [["Mg", "2a", 0, -0.0006, 0], ["Mn", "2a", 0, 0.3727, 0], ["Mn", "2b", 0, 0.1908, 0.5], ["Si", "4c", 0.1986, 0.6876, 0.9718], ["Si", "4c", 0.2007, 0.8644, 0.4788], ["O", "4c", 0.1197, 0.1887, 0.9275], ["O", "4c", 0.1215, 0.0347, 0.4082], ["O", "4c", 0.1213, 0.3521, 0.4207], ["O", "4c", 0.1379, 0.7788, 0.6935], ["O", "4c", 0.1392, 0.7923, 0.1771], ["O", "4c", 0.1436, 0.5108, 0.9632]], "relaxed_in": "r²SCAN+U (U = 1.7 eV on Mn)", "starting_structure": "a calculated one from the Materials Project"}, "values": {"sites": {"Mg": {"Vzz_1e21_V_per_m2": 1.58, "asymmetry": 0.03, "isotope": "25Mg", "quadrupole_coupling_size_MHz": 7.59, "highest_NQR_line_MHz": 2.28}, "Mn1": {"Vzz_1e21_V_per_m2": -5.5, "asymmetry": 0.28, "Vzz_axis": "at 85° to its shortest bond (to O)", "isotope": "55Mn", "quadrupole_coupling_size_MHz": 43.9, "highest_NQR_line_MHz": 13.0}, "Mn2": {"Vzz_1e21_V_per_m2": -2.52, "asymmetry": 0.03, "Vzz_axis": "at 78° to its shortest bond (to O)", "isotope": "55Mn", "quadrupole_coupling_size_MHz": 20.1, "highest_NQR_line_MHz": 6.03}, "Si1": {"Vzz_1e21_V_per_m2": -2.57, "asymmetry": 0.41}, "Si2": {"Vzz_1e21_V_per_m2": -3.45, "asymmetry": 0.97}, "O1": {"Vzz_1e21_V_per_m2": 4.91, "asymmetry": 0.73, "isotope": "17O", "quadrupole_coupling_size_MHz": 3.04, "highest_NQR_line_MHz": 0.841}, "O2": {"Vzz_1e21_V_per_m2": 7.28, "asymmetry": 0.48, "isotope": "17O", "quadrupole_coupling_size_MHz": 4.51, "highest_NQR_line_MHz": 1.3}, "O3": {"Vzz_1e21_V_per_m2": 7.11, "asymmetry": 0.97, "isotope": "17O", "quadrupole_coupling_size_MHz": 4.4, "highest_NQR_line_MHz": 1.17}, "O4": {"Vzz_1e21_V_per_m2": 9.11, "asymmetry": 0.13, "isotope": "17O", "quadrupole_coupling_size_MHz": 5.64, "highest_NQR_line_MHz": 1.69}, "O5": {"Vzz_1e21_V_per_m2": 8.17, "asymmetry": 0.55, "isotope": "17O", "quadrupole_coupling_size_MHz": 5.06, "highest_NQR_line_MHz": 1.44}, "O6": {"Vzz_1e21_V_per_m2": 8.08, "asymmetry": 0.3, "isotope": "17O", "quadrupole_coupling_size_MHz": 5.0, "highest_NQR_line_MHz": 1.47}}}, "ground_state": {"method": "r²SCAN+U", "program": "dft", "energy_above_hull_meV_per_atom": 59, "magnetic_order": "ferrimagnetic"}, "notes_on_the_results": {"notes": ["By Löwdin's projections, Mn1's d orbitals hold 4.97 electrons, and dxy + dx²−y² − (dxz + dyz)/2 − dz² is −0.47, with z along the axis of Vzz; Mn2's d orbitals hold 4.98 electrons, and dxy + dx²−y² − (dxz + dyz)/2 − dz² is −0.40, with z along the axis of Vzz. These counts move charge from anions to cations, so they compare only between sites with like neighbours, and to about 0.03 electron. A positive imbalance makes Vzz more positive, but uneven p orbitals, which aren't counted, often outweigh it.", "Where the asymmetry is near 1, Vzz's sign and axis say little.", "The remaining notes are on the crystal's structure and ground state.", "Learned potentials relaxed some other structures of this formula and put them higher, and DFT didn't calculate them, so one may still be lower.", "In rougher runs, whose k-points may differ, another magnetic order lies only 2.3 meV per Mn above the one that is given, and has a gap in r²SCAN+U that is about 0.5 eV wider.", "The electrons with a U may settle in several states, and this is the lowest that a search found in this cell."]}, "run_times": {"this_property": ["r²SCAN+U single point with electric field gradients (19 atoms, 196 k-points, spin-polarised): 33 s on 16 vCPUs (AMD EPYC).", "r²SCAN+U single point (19 atoms, 196 k-points, spin-polarised): 40 s on 16 vCPUs (AMD EPYC).", "Together these used 19 vCPU-minutes."]}}